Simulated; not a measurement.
{"material": "amorphous SiO₂/largely crystalline HfO₂ with an oxide layer of 75% Pb and 25% Sm", "family": "dipole layers between amorphous silica and largely crystalline hafnia", "design": {"dopant": "Pb", "codopant": "Sm", "share": 25}, "added_cations_1e14_per_cm2": {"Pb": 5.44, "Sm": 1.81}, "method": "Learned potentials made this structure. NEP89 quenched the two films, and PET-MAD relaxed them, and then, with every mass set to 25 u, melted the middle of the stack at 5000 K, held it at 3200 K for 4.5 ps, cooled it to 1400 K in 9 ps and then to 100 K, and relaxed it. r²SCAN in our DFT code at 500 eV (PAW, Γ point, dipole correction) then relaxed it for up to 12 steps, towards 0.12 eV/Å. Atoms tagged 0 stayed where the potentials put them, and those tagged 2 moved as one body. The undoped stacks' and crystalline oxides' values were calculated beforehand in our DFT code, with the same PAW files. A threshold shift is the vacuum step of a blank, which is the same stack with a layer of HfO₂, less this stack's. The learned potential is poor for open 4f shells, so it melted Y in place of Sm, and only the DFT relaxation tells the two apart. There Sm is trivalent, with its 4f electrons held in the core, so their levels are left out of the gap.", "check_against_measurements": "This method missed its check: for six elements, differences between mean shifts were 0.32 V off, where 0.25 was allowed and predicting no change gives 0.44. That supports a large change's direction, and not its size. The other quantities are unchecked. No measured shift was compared for Pb. No measured shift was compared for Sm.", "limits": "There is no silicon channel, gate metal or fixed charge, and the layer was put at the interface by hand. The potentials have no explicit long-range electrostatics. PET-MAD's energies favour large dipoles more than r²SCAN's do, so it probably exaggerates differences between layers. The slab's free faces can set its gap. The melt's height is fixed by an assumed volume for each oxide, which the added thickness mostly repeats.", "note": "This is one small glass. Its step scatters from glass to glass by 0.6 to 1.2 V, depending on the layer, so only the mean of many is a prediction. A state's shares are as our DFT code divides it among the atoms, and another division would give other shares.", "caution": "Some of these results are doubtful; see the notes after them.", "zero_of_the_shifts": "The blank only adds HfO₂ to HfO₂, which should shift nothing, yet its vacuum step lies 0.26 ± 0.05 V from that of the stack with no layer, for an unknown cause. So the zero of these shifts is unsure by about that much, and those from the blank were mostly more negative than the measured ones.", "threshold_shift_of_all_cells_V": {"mean": -0.701, "standard_error": 0.072, "cells": 126, "mean_from_the_stack_with_no_layer": -0.436}, "r2SCAN": {"vacuum_step_hafnia_less_silica_eV": -2.146, "slab_gap_eV": 3.015, "highest_filled_state_shares": {"O": 0.87, "Si": 0.04, "Hf": 0.0, "Sm": 0.0, "Pb": 0.09}, "lowest_empty_state_shares": {"O": 0.38, "Si": 0.03, "Hf": 0.01, "Sm": 0.0, "Pb": 0.59}, "threshold_shift_V": 0.758, "largest_force_left_eV_per_angstrom": 0.098, "dopants": {"Pb": {"effective_coordination_number": 3.38, "oxygen_bond_angstrom": 2.345, "share_of_its_oxygens_on_Si": 0.71, "share_of_its_oxygens_on_Hf": 0.35}, "Sm": {"effective_coordination_number": 5.19, "oxygen_bond_angstrom": 2.311, "share_of_its_oxygens_on_Si": 0.27, "share_of_its_oxygens_on_Hf": 0.91}}, "Si_O_Si_bridges": 41, "oxygens_on_one_Si": 15, "O_O_bonds": 0}, "structure_from_the_learned_potentials": {"cell_angstrom": [10.5, 10.5, 30.0], "elements": "O O O Si O O Si Si O O O O O O Si O O Si Si O O O Si O O Si Si Si Si O O O Si Si O O O O O O O O O Si O Si O O O O O O Si Si Si O Si O Si O Si O O Si O Si Si O O O O O O O Hf O O O Hf O O O Hf O O O O Hf Hf Hf O Hf Hf Hf O Hf Hf O Hf O Hf Hf O O O Hf Hf O O O O O Hf O O O Hf O O O Hf Hf O Hf O Hf Hf O O O O O O O O O Hf O O O O O O O Sm Sm O O O Pb Pb Pb O O Pb Pb O O O Pb O", "tags": "00101011101100111000011000001111010101111000110011001100011111110000110021212221121112122211212111211121221221111212221222212111111222112222121211111111111111111", "positions_angstrom": [[1.993, 1.491, 9.032], [4.124, 2.274, 7.636], [2.651, 9.133, 12.074], [9.264, 4.665, 6.111], [6.634, 0.978, 9.671], [5.684, 2.677, 5.604], [5.623, 10.22, 9.417], [3.649, 4.153, 11.337], [4.486, 10.451, 10.626], [8.797, 4.752, 7.666], [7.953, 8.772, 12.206], [0.79, 5.811, 9.958], [2.145, 7.383, 8.096], [10.11, 0.345, 8.788], [6.375, 5.194, 10.965], [0.296, 3.17, 18.323], [3.506, 3.488, 9.882], [0.971, 0.713, 8.025], [4.201, 2.12, 6.03], [4.209, 0.537, 5.668], [8.827, 8.846, 6.121], [4.197, 3.079, 12.385], [8.456, 0.856, 9.292], [0.707, 1.694, 6.742], [6.186, 9.282, 6.1], [2.077, 8.446, 6.863], [9.853, 7.606, 6.431], [4.667, 9.713, 6.488], [4.154, 9.754, 12.07], [8.804, 0.414, 13.519], [4.443, 2.936, 15.299], [6.826, 4.749, 9.467], [0.854, 7.152, 9.06], [6.008, 2.543, 15.557], [7.365, 2.613, 7.735], [2.232, 4.722, 11.867], [4.688, 10.034, 8.077], [5.28, 8.563, 12.285], [10.078, 4.876, 12.189], [0.931, 8.397, 10.115], [0.056, 9.464, 12.341], [10.065, 7.369, 8.057], [2.804, 2.816, 5.457], [7.881, 3.848, 8.652], [4.33, 0.35, 13.233], [0.028, 3.851, 16.864], [1.689, 9.894, 7.468], [1.978, 3.761, 7.734], [7.09, 4.29, 12.094], [6.989, 6.683, 11.305], [3.549, 8.567, 6.188], [7.71, 10.076, 8.124], [1.202, 8.534, 11.692], [0.886, 5.579, 11.584], [2.926, 2.761, 8.603], [8.186, 3.61, 5.438], [1.425, 3.113, 6.348], [6.338, 8.813, 9.923], [9.03, 10.028, 12.197], [8.739, 0.315, 10.845], [6.613, 8.276, 11.405], [6.432, 3.903, 16.374], [3.396, 8.825, 17.183], [10.152, 6.626, 17.727], [9.304, 6.249, 5.694], [7.235, 2.443, 6.113], [7.643, 9.903, 6.514], [7.726, 0.898, 5.822], [8.67, 2.628, 9.575], [4.773, 5.321, 11.106], [0.268, 4.088, 5.778], [0.856, 7.983, 5.879], [8.325, 4.829, 24.509], [1.574, 1.768, 20.005], [1.78, 3.076, 24.133], [0.605, 0.074, 17.943], [8.322, 1.33, 24.505], [0.309, 10.078, 22.748], [9.695, 8.327, 23.035], [7.007, 7.794, 20.313], [5.866, 3.357, 18.921], [0.307, 3.079, 22.746], [7.269, 9.868, 20.397], [8.681, 6.072, 18.282], [9.685, 4.931, 20.994], [3.032, 10.084, 22.55], [4.318, 8.15, 20.936], [1.781, 10.077, 24.136], [1.781, 6.576, 24.129], [7.032, 6.577, 24.137], [1.815, 9.131, 20.187], [3.142, 3.129, 20.323], [4.447, 8.329, 23.032], [8.76, 6.623, 20.362], [3.075, 8.329, 24.502], [3.64, 10.067, 20.367], [0.072, 10.138, 19.883], [9.984, 7.957, 16.856], [7.028, 3.077, 24.134], [4.141, 6.168, 15.922], [6.779, 3.102, 20.66], [7.495, 4.361, 18.034], [0.632, 1.328, 24.562], [9.56, 8.498, 20.908], [3.075, 4.827, 24.5], [9.695, 1.327, 23.034], [1.852, 1.71, 17.733], [5.884, 8.331, 24.562], [5.557, 3.076, 22.744], [0.267, 6.872, 19.217], [6.893, 1.208, 20.902], [1.657, 4.442, 20.507], [10.428, 3.144, 20.278], [3.034, 6.579, 22.546], [7.13, 5.239, 20.408], [5.56, 6.579, 22.747], [4.442, 1.327, 23.034], [0.634, 4.83, 24.559], [3.055, 3.272, 18.314], [8.283, 10.078, 22.551], [7.03, 10.078, 24.134], [9.693, 4.828, 23.034], [8.325, 8.327, 24.507], [4.7, 10.475, 17.31], [0.634, 8.325, 24.56], [5.469, 6.428, 20.143], [4.767, 7.383, 17.199], [0.44, 5.443, 16.91], [2.97, 0.79, 16.234], [4.207, 1.441, 20.995], [6.02, 5.967, 18.121], [8.282, 6.578, 22.551], [0.31, 6.577, 22.74], [5.883, 4.827, 24.559], [8.611, 9.996, 18.968], [3.356, 0.592, 18.67], [4.446, 4.827, 23.03], [5.881, 1.327, 24.56], [3.028, 3.073, 22.547], [3.074, 1.329, 24.51], [4.481, 4.743, 20.925], [8.279, 3.081, 22.55], [3.761, 6.559, 18.898], [5.561, 10.078, 22.741], [2.138, 6.74, 20.379], [4.378, 4.383, 17.071], [8.948, 3.763, 16.569], [5.495, 9.929, 19.271], [6.965, 2.386, 14.289], [1.516, 9.285, 16.116], [2.865, 1.947, 14.016], [8.391, 5.798, 13.187], [6.055, 1.242, 16.537], [1.058, 7.037, 12.32], [6.118, 1.867, 12.074], [8.243, 9.689, 16.707], [9.811, 1.238, 20.913], [1.01, 2.872, 16.027], [6.057, 8.907, 16.773], [9.162, 2.482, 13.993], [8.437, 3.179, 19.461]]}, "structure_after_r2SCAN": {"cell_angstrom": [10.5, 10.5, 30.0], "elements": "O O O Si O O Si Si O O O O O O Si O O Si Si O O O Si O O Si Si Si Si O O O Si Si O O O O O O O O O Si O Si O O O O O O Si Si Si O Si O Si O Si O O Si O Si Si O O O O O O O Hf O O O Hf O O O Hf O O O O Hf Hf Hf O Hf Hf Hf O Hf Hf O Hf O Hf Hf O O O Hf Hf O O O O O Hf O O O Hf O O O Hf Hf O Hf O Hf Hf O O O O O O O O O Hf O O O O O O O Sm Sm O O O Pb Pb Pb O O Pb Pb O O O Pb O", "tags": "00101011101100111000011000001111010101111000110011001100011111110000110021212221121112122211212111211121221221111212221222212111111222112222121211111111111111111", "positions_angstrom": [[1.993, 1.491, 9.032], [4.124, 2.274, 7.636], [2.562, 9.204, 12.008], [9.264, 4.665, 6.111], [6.668, 0.948, 9.695], [5.684, 2.677, 5.604], [5.672, 10.19, 9.387], [3.681, 4.1, 11.318], [4.532, 10.426, 10.623], [8.797, 4.752, 7.666], [7.8, 8.892, 12.251], [0.833, 5.809, 9.953], [2.145, 7.383, 8.096], [10.11, 0.345, 8.788], [6.47, 5.149, 11.082], [-0.346, 3.234, 18.218], [3.538, 3.561, 9.82], [0.971, 0.713, 8.025], [4.201, 2.12, 6.03], [4.209, 0.537, 5.668], [8.827, 8.846, 6.121], [4.103, 2.886, 12.262], [8.487, 0.87, 9.316], [0.707, 1.694, 6.742], [6.186, 9.282, 6.1], [2.077, 8.446, 6.863], [9.853, 7.606, 6.431], [4.667, 9.713, 6.488], [4.107, 9.684, 12.018], [8.89, 0.435, 13.577], [4.087, 2.744, 15.006], [6.89, 4.719, 9.568], [0.854, 7.152, 9.06], [5.601, 2.364, 15.484], [7.365, 2.613, 7.735], [2.283, 4.694, 11.861], [4.688, 10.034, 8.077], [5.169, 8.443, 12.221], [10.136, 4.884, 12.184], [0.86, 8.393, 10.112], [-0.055, 9.315, 12.383], [10.065, 7.369, 8.057], [2.804, 2.816, 5.457], [7.881, 3.848, 8.652], [4.284, 0.254, 13.213], [-0.588, 3.96, 16.783], [1.689, 9.894, 7.468], [1.978, 3.761, 7.734], [7.21, 4.303, 12.239], [7.028, 6.676, 11.366], [3.549, 8.567, 6.188], [7.71, 10.076, 8.124], [1.147, 8.504, 11.683], [0.949, 5.56, 11.571], [2.926, 2.761, 8.603], [8.186, 3.61, 5.438], [1.425, 3.113, 6.348], [6.336, 8.764, 9.907], [8.989, 10.046, 12.236], [8.79, 0.346, 10.879], [6.566, 8.245, 11.405], [5.883, 3.767, 16.276], [2.634, 8.835, 16.871], [9.46, 6.735, 17.584], [9.304, 6.249, 5.694], [7.235, 2.443, 6.113], [7.643, 9.903, 6.514], [7.726, 0.898, 5.822], [8.692, 2.622, 9.554], [4.867, 5.213, 11.236], [0.268, 4.088, 5.778], [0.856, 7.983, 5.879], [7.629, 4.903, 24.402], [0.911, 1.846, 19.89], [1.085, 3.151, 24.026], [-0.115, 0.152, 17.815], [7.627, 1.404, 24.398], [-0.386, 10.152, 22.64], [9.0, 8.401, 22.927], [6.291, 7.846, 20.202], [5.2, 3.372, 18.837], [-0.388, 3.153, 22.639], [6.528, 9.918, 20.246], [7.981, 6.177, 18.117], [8.996, 5.016, 20.876], [2.336, 10.158, 22.443], [3.606, 8.213, 20.824], [1.086, 10.152, 24.028], [1.086, 6.65, 24.022], [6.336, 6.651, 24.03], [1.084, 9.236, 20.093], [2.482, 3.197, 20.199], [3.752, 8.403, 22.924], [8.057, 6.696, 20.229], [2.38, 8.404, 24.394], [2.923, 10.128, 20.271], [-0.665, 10.193, 19.746], [9.34, 8.014, 16.634], [6.332, 3.151, 24.026], [3.406, 6.117, 15.672], [6.144, 3.131, 20.534], [6.829, 4.431, 17.926], [-0.063, 1.402, 24.454], [8.838, 8.578, 20.805], [2.38, 4.901, 24.392], [9.0, 1.402, 22.927], [1.172, 1.752, 17.622], [5.189, 8.405, 24.454], [4.862, 3.15, 22.636], [-0.497, 7.039, 19.089], [6.194, 1.248, 20.827], [0.969, 4.48, 20.388], [9.768, 3.212, 20.168], [2.338, 6.653, 22.438], [6.44, 5.305, 20.191], [4.864, 6.653, 22.64], [3.747, 1.401, 22.926], [-0.061, 4.904, 24.452], [2.405, 3.287, 18.202], [7.588, 10.152, 22.443], [6.335, 10.152, 24.026], [8.998, 4.902, 22.927], [7.63, 8.402, 24.4], [3.938, 10.44, 17.174], [-0.061, 8.399, 24.453], [4.767, 6.488, 19.935], [3.975, 7.353, 16.963], [-0.156, 5.544, 16.87], [2.354, 0.917, 16.113], [3.513, 1.505, 20.877], [5.277, 5.953, 17.904], [7.586, 6.652, 22.444], [-0.386, 6.651, 22.632], [5.188, 4.902, 24.451], [7.867, 10.054, 18.827], [2.598, 0.543, 18.54], [3.751, 4.901, 22.922], [5.186, 1.401, 24.453], [2.333, 3.147, 22.439], [2.378, 1.403, 24.402], [3.753, 4.875, 20.798], [7.584, 3.155, 22.442], [3.066, 6.717, 18.721], [4.866, 10.153, 22.634], [1.439, 6.814, 20.272], [3.716, 4.247, 16.724], [8.342, 3.926, 16.476], [4.774, 9.976, 19.157], [6.719, 2.051, 14.394], [0.684, 9.408, 15.893], [2.611, 1.727, 13.703], [8.546, 5.889, 13.227], [5.477, 1.129, 16.547], [1.145, 7.01, 12.312], [6.025, 1.727, 12.063], [7.397, 9.797, 16.543], [9.139, 1.301, 20.798], [0.366, 2.98, 15.908], [5.298, 8.871, 16.652], [8.862, 2.571, 13.937], [7.786, 3.246, 19.344]]}, "notes_on_the_results": {"known_limit": "Where our DFT code holds a lanthanide's 4f shell in the core, it uses pslibrary's PAW files with an added f projector. That projector was set by agreement with VASP, so a repeat in VASP isn't wholly independent. "}, "run_times": ["melt and quench of 2 cells with the learned potential PET-MAD, 64 runs (161 atoms): 2,015 to 6,331 s each on 4 vCPUs (AMD EPYC, Intel Xeon).", "r²SCAN relaxation in our DFT code, 127 runs (161 atoms): 126 to 974 s each on 16 vCPUs (AMD EPYC, Intel Xeon).", "HSE06 single point in our DFT code, 4 runs (161 atoms): 677 to 1,255 s each on 16 vCPUs (AMD EPYC, Intel Xeon)."]}